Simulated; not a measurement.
{"material": "amorphous Si₅₆Zr₂₃B₂₁ oxynitride with 40% N", "nominal_atomic_percent": {"B": 8.14, "N": 24.49, "O": 36.74, "Si": 21.71, "Zr": 8.92}, "how_its_cells_were_made": "The learned potential PET-MAD-S 1.6 cooled 6 melts of about 98 atoms (starting temperature 4100 to 4400 K) at 110 to 120 K/ps, with its pressure corrected to DFT's, to 45% of their starting temperature, and then to 300 K in a few ps. VASP, in r²SCAN+rVV10 without spin, then relaxed each glass's atoms and volume at 0 K. Springs kept the hot anions from pairing. So fast a quench leaves more disorder than a real glass has, and the composition may really crystallise or unmix.", "caution": "Some of these results are doubtful; see the notes after them.", "cell": "Number 4 of 6. One cell's values scatter about the glass's.", "atoms_in_the_cell": {"B": 8, "N": 24, "O": 36, "Si": 21, "Zr": 9}, "structure": {"method": "A learned potential's quench, last relaxed in r²SCAN+rVV10 by our DFT code.", "cubic_cell_side_angstrom": 10.87, "positions_angstrom": {"B": [[4.06, 2.86, 9.33], [0.66, 6.98, 8.92], [3.65, 6.93, 2.18], [6.95, 8.57, 10.69], [7.08, 8.19, 6.16], [2.76, 7.43, 7.3], [9.61, 3.04, 10.25], [8.84, 6.93, 0.31]], "N": [[10.4, 4.07, 9.67], [3.85, 10.67, 3.47], [7.13, 9.67, 5.88], [4.42, 5.94, 1.36], [4.05, 4.71, 5.74], [1.84, 7.62, 8.44], [0.91, 4.48, 1.28], [6.93, 9.87, 10.09], [5.44, 0.58, 7.67], [4.14, 4.0, 8.6], [8.07, 7.41, 6.77], [4.24, 7.84, 3.12], [9.38, 5.82, 0.78], [2.73, 8.34, 6.23], [5.55, 1.21, 5.29], [8.31, 8.02, 10.63], [10.12, 5.17, 5.83], [9.37, 9.52, 8.38], [3.47, 9.68, 8.66], [6.66, 9.11, 3.24], [7.99, 1.41, 6.98], [10.26, 3.4, 3.42], [5.96, 7.24, 5.4], [9.52, 2.96, 0.85]], "O": [[10.33, 6.87, 8.23], [5.92, 7.93, 0.45], [5.7, 1.14, 2.44], [10.51, 2.39, 6.75], [1.79, 4.45, 7.35], [8.89, 2.18, 9.37], [6.61, 3.31, 8.92], [5.28, 4.38, 3.47], [0.87, 1.59, 1.64], [6.11, 5.34, 7.24], [9.57, 10.43, 0.11], [10.22, 0.15, 5.57], [8.5, 4.09, 7.52], [2.29, 6.91, 2.02], [8.03, 0.63, 4.1], [8.81, 5.56, 3.72], [3.3, 10.76, 6.06], [3.31, 2.32, 6.81], [0.72, 6.45, 10.19], [0.95, 9.48, 4.02], [6.58, 6.44, 2.83], [1.15, 10.39, 7.4], [7.78, 3.49, 4.91], [10.51, 8.45, 6.14], [0.52, 1.08, 9.43], [5.76, 5.81, 9.81], [3.9, 6.63, 7.44], [9.2, 9.16, 4.01], [6.68, 4.31, 1.3], [4.16, 10.16, 0.39], [1.56, 9.3, 10.67], [3.69, 2.43, 4.0], [4.05, 1.81, 10.0], [2.68, 4.67, 3.36], [3.61, 7.5, 10.33], [0.52, 5.99, 3.55]], "Si": [[2.6, 9.78, 7.19], [5.7, 5.23, 2.19], [0.09, 2.98, 1.85], [2.61, 8.59, 9.67], [3.89, 4.02, 4.17], [10.3, 5.0, 4.18], [3.26, 3.92, 7.07], [6.66, 0.4, 6.45], [7.92, 2.68, 8.13], [10.49, 9.53, 4.93], [5.74, 4.66, 8.69], [5.89, 7.68, 3.67], [9.53, 8.1, 7.39], [1.61, 5.49, 2.47], [10.84, 5.18, 0.01], [7.77, 9.89, 4.24], [4.77, 1.22, 3.78], [4.95, 6.12, 6.29], [4.34, 1.1, 6.48], [4.9, 6.75, 10.83], [8.67, 9.62, 9.91]], "Zr": [[8.48, 4.31, 2.07], [10.7, 4.19, 7.53], [8.08, 5.31, 5.82], [9.1, 2.01, 5.05], [0.58, 0.15, 0.21], [5.19, 10.1, 2.04], [4.99, 10.75, 9.56], [10.39, 0.5, 7.73], [2.87, 9.15, 4.31]]}}, "density": {"method": "The volume that VASP's r²SCAN+rVV10 gave after the learned potential's quench.", "known_error": "It was 4% from the measured density (root mean square) in 45 oxide glasses and dense films.", "g_per_cm3": 3.12}, "thermal_conductivity": {"method": "Calculated by the harmonic theory of Allen and Feldman, in r²SCAN+rVV10 without spin, by our plane-wave PAW DFT code. That relaxed the cell's atoms again at its volume, to 0.003 eV/Å, and found its force constants by perturbation theory, at 500 eV and Γ. They were interpolated to 4×4×4 wavevectors, with the long-ranged forces of the Born charges. A mode's diffusivity sums its couplings to the others by the heat flux, and we gave that sum's delta function a Gaussian's standard deviation of 1.6 meV, which is four spacings of the lower half of the modes. The modes have Bose–Einstein statistics, and the structure is frozen at every temperature. Anharmonicity, the long free paths of sound waves, any electrons' heat and a film's interfaces are left out.", "known_error": "It usually reads low, and it failed its check on films. For about 55 bulk oxide glasses at room temperature, it gave a median 0.8 of the measured value, and 0.65 to 1.1 for eight in ten. About a quarter of those were measured as diffusivities, which we multiplied by our own heat capacities. For 19 oxide and nitride films the median was 0.8 too, but that range was 0.5 to 1.6, and it predicted the changes between one laboratory's films no better than assuming none. In–Zn and In–Ga–Zn oxides read 0.45 to 0.75, and no oxide of Hf or Zr could be checked. Other temperatures are nearly unchecked, and the cold values can be much lower still, as Si₃N₄'s was at 100 K.", "at_300_k_w_per_m_k": 0.701, "along_x_y_and_z_at_300_k_w_per_m_k": [0.743, 0.682, 0.678], "by_temperature_w_per_m_k": {"100 K": 0.331, "150 K": 0.468, "200 K": 0.568, "250 K": 0.643, "300 K": 0.701, "400 K": 0.783, "500 K": 0.835, "600 K": 0.87}}, "dielectric_response": {"method": "Perturbation theory in r²SCAN+rVV10 by our DFT code, on a shifted 2×2×2 mesh, with the ions' part from the harmonic modes at Γ. One soft mode can dominate that part in a cell.", "known_error": "These weren't themselves checked against measurements. In 356 oxide cells both constants were a median 2% above those of a method in VASP, whose static constant erred by about 25% against measured oxides. That one was 1.6 to 1.8 times too high for five of nine films with much La or Zr, and only 0.4 to 0.6 of the four highest measured constants, those of Nb₂O₅, SrTa₂O₆, LaLuO₃ and a bismuth borate.", "electronic_dielectric_constant": 3.36, "static_dielectric_constant": 8.05, "mean_born_charges_e": {"B": 2.14, "N": -2.32, "O": -1.97, "Si": 3.29, "Zr": 4.5}}, "notes_on_the_results": {"caution": ["In this cell, as last relaxed in r²SCAN+rVV10 by our DFT code, boron has only two neighbours within 2 Å at 2 of 8 sites. The learned potential's fast quench often leaves such atoms, which a real glass needn't have. In r²SCAN+rVV10, cells with them typically have a harmonic mode at 1,800 to 2,100 cm⁻¹, which cells without them lack."]}, "run_times": ["r²SCAN+rVV10 relaxation, perturbation theory with a field and Allen–Feldman sums in our DFT code (98 atoms): 383 s on 16 vCPUs (AMD EPYC)."]}